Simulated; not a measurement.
{"formula": "YZn2Ge", "space_group": "P4/mmm", "property": "plasma frequency and Fermi velocity", "method": {"name": "r²SCAN", "program": "The DFT code and BoltzTraP2 26.3.1", "known_error": "In our tests on 28 metals, its plasma frequencies missed the measured ones by 13% in the median and were mostly too high, most of all in the magnets Fe and FeSn, at 1.7 and 2.6 times the measured."}, "notes": ["BoltzTraP2 interpolated the bands from 250 irreducible k-points. The sums over the Fermi surface are at 300 K, without spin–orbit coupling. The plasma frequency is Drude's, unscreened. All electrons are taken to have one mean free path λ, which isn't calculated. Correlations that make electrons heavier are left out."], "structure": {"cell": {"a": 4.119, "c": 4.394}, "sites": [["Y", "1a", 0, 0, 0], ["Zn", "2e", 0, 0.5, 0.5], ["Ge", "1c", 0.5, 0.5, 0]], "relaxed_in": "r²SCAN", "starting_structure": "a calculated one from the Alexandria database"}, "values": {"plasma_frequency_eV": 6.2, "rms_fermi_velocity_1e5_m_per_s": 10.2, "resistivity_times_mean_free_path_1e-16_ohm_m2": 13.4, "lowest_plasma_frequency_eV": 5.91, "highest_plasma_frequency_eV": 6.34, "resistivity_times_mean_free_path_along_best_axis_1e-16_ohm_m2": 12.8, "resistivity_times_mean_free_path_along_worst_axis_1e-16_ohm_m2": 14.9}, "ground_state": {"method": "r²SCAN", "program": "dft", "energy_above_hull_meV_per_atom": 177, "magnetic_order": "none"}, "notes_on_the_results": {"notes": ["The plasma frequency is 6.34 eV in the ab plane and 5.91 along c, with a root mean square of 6.20. On their own k-mesh, these sums have 0.26 states per eV and atom at the Fermi level.", "The resistivity times λ is 12.8 × 10⁻¹⁶ Ω m² in the ab plane and 14.9 along c, with a harmonic mean of 13.4."]}, "run_times": {"this_property": ["r²SCAN single point with band energies, 3 runs (4 atoms, 588 k-points): from 8 s (bands at 100 k-points) to 18 s (bands at 320 k-points) on 4 vCPUs, summing to 35 s.", "BoltzTraP2, band interpolation and Boltzmann transport, 2 runs (4 atoms, 4 bands): 7 s (250 irreducible k-points) and 8 s (100 irreducible k-points) on 4 vCPUs.", "Together these used 3.3 vCPU-minutes."]}}